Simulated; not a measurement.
{"formula": "RbKBi2S4", "space_group": "C2", "property": "refractive index and optical absorption", "method": {"name": "r²SCAN+rVV10 by independent particles, moved to HSE06's gap, without excitons, local fields, phonons or spin–orbit coupling", "program": "dft", "known_error": "In our tests on 54 crystals with direct gaps over 1.2 eV, it missed the refractive index measured below the gap by 3% on average, while Abbe numbers were about a quarter too high, and absorption near the edge was often only half the measured."}, "notes": ["If p, d or f levels of Bi form a band edge, spin–orbit coupling mixes them, which can brighten a weak or forbidden transition, though not one that parity forbids, and can shrink the spread between polarisations.", "The onsets share the error of HSE06's gap. In our tests on 56 compounds of Tl, Pb or Bi, HSE06 without spin–orbit coupling missed the measured gap by 0.5 eV on average, and was usually too wide.", "Coordinates of k are in the reciprocal axes of the conventional cell.", "The remaining notes are on the crystal's structure and ground state.", "Without spin–orbit coupling, the gap in r²SCAN+rVV10 of a compound of Pb, Bi or Po can be far wider than the real one, as it is in PbTe and Bi₂Te₃.", "With spin–orbit coupling a gap in r²SCAN+rVV10 is usually too narrow, so it needn't be nearer the real one than the gap without."], "caution": "Some of these results are doubtful; see the notes after them.", "values": {"refractive_index_at_long_wavelengths": 2.43, "electronic_permittivity": 5.89, "refractive_index_at_589_nm": 2.68, "refractive_index_at_589_nm_by_polarisation": {"along b": 2.43, "nearly perpendicular to the bc plane": 2.62, "at 3° from c": 2.96}, "birefringence_at_long_wavelengths": 0.394, "birefringence_at_589_nm": 0.529, "abbe_number": null, "onset_of_direct_absorption_at_1_per_μm_eV": 2.44, "onset_above_band_gap_eV": 0.19, "onset_of_direct_absorption_at_10_per_μm_eV": 3.1, "direct_absorption_at_589_nm_per_μm": 0, "efficiency_of_an_ideal_solar_cell_0.5_μm_thick_by_direct_absorption_percent": 12.4}, "structure": {"cell": {"a": 8.884, "b": 9.09, "c": 7.149, "beta": 121.88}, "sites": [["Rb", "2a", 0, 0, 0], ["K", "2b", 0, 0.7385, 0.5], ["Bi", "2a", 0, 0.459, 0], ["Bi", "2b", 0, 0.2819, 0.5], ["S", "4c", 0.2073, 0.4609, 0.4675], ["S", "4c", 0.2078, 0.2794, 0.9703]], "relaxed_in": "r²SCAN+rVV10", "starting_structure": "a calculated one from the Open Quantum Materials Database"}, "ground_state": {"method": "r²SCAN+rVV10", "program": "dft", "energy_above_hull_meV_per_atom": 61, "magnetic_order": "none"}, "notes_on_the_results": {"notes": ["Every transition is moved up by 0.46 eV, which makes the least direct gap 2.40 eV, as in HSE06. The band gap in HSE06 is 2.25 eV, and without phonons nothing is absorbed between the two.", "The transition across r²SCAN+rVV10's least direct gap, at a point near k = (0.06, 1, −0.21), is weak: its Kane energy 2|p|²/m is 0.54 eV, as a mean over polarisations. The first transition at that point whose mean Kane energy is 1 eV or more lies 0.89 eV higher.", "Some polarisation reaches 1 per μm at 2.40 eV, and at 2.81 eV all of them do, a spread of 0.41 eV. The first polarisation lies at 25° from a and the last at 48° from c, 81° apart.", "Up to 9 eV, the mean ε₂, smoothed by 0.1 eV, has peaks of 8.8 at 4.0 eV, 9.6 at 5.3 eV and 4.5 at 8.2 eV.", "The mean index rises by 0.3087 from 656 to 486 nm, for an Abbe number of 5.4, which doesn't count, since the crystal absorbs at or near those wavelengths.", "Sunlight (AM1.5G) offers 9.7 mA/cm² above the band gap of 2.25 eV, of which a film 500 nm thick on a mirror, with no reflection at its front, absorbs 6.9 by direct transitions. With only the radiative loss of a perfect absorber with that gap, a film's efficiency would be 12.4%.", "Spin–orbit coupling, which is left out, narrows the least direct gap by 0.54 eV, and may move the onsets by as much. The absorption at 589 nm could then be much stronger. A solar cell's efficiency could be far from this one."]}, "run_times": {"this_property": ["HSE06 single point with band energies (8 atoms, 36 k-points, bands at 6 k-points): 23 s on 16 vCPUs (Intel Xeon).", "r²SCAN+rVV10 single point with independent-particle optics (8 atoms, 75 k-points, 80 bands, k·p interpolation between the k-points): 53 s on 4 vCPUs (Intel Xeon).", "r²SCAN+rVV10 single point with independent-particle optics (8 atoms, 75 k-points, 1 k-point for the optics, 16 empty bands): 46 s on 4 vCPUs (Intel Xeon).", "Together these used 13 vCPU-minutes."]}}